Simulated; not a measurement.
{"formula": "CrSb(SeO3)4", "space_group": "P2_1/c", "property": "orbital make-up of the electronic states", "method": {"name": "r²SCAN+U (U = 1 eV on Cr), with Löwdin's projections of the states", "program": "our DFT code", "known_error": "In our tests on eleven compounds of Cr to Ni, VASP's U, which acts on other orbitals than our DFT code's, gave the d states 1 to 9 points more of the valence edge, in one made the lowest empty state another band's, and moved the d states' centre up by up to 0.4 eV and the anion's p down by up to 0.6 in the five where those were compared, while another choice of orbitals often changes a share by 10 to 60% of itself."}, "notes": ["Our DFT code projects the states on free atoms' orbitals, made orthogonal by Löwdin's method, and our own script averages over energy, so counts and shares are approximate.", "A shell's centre is the mean energy of the middle 80% of its filled states, over all its element's atoms, and its marks are the means around their 10% and 90% points. Its count includes its share of the bonds, so a formally empty shell has one too.", "What a shell has below the lowest energy that is counted, as in the 2s bands of N, O and F, is left out, so its count can be short.", "Energies are from the valence-band top, and states are counted down to −12 eV, or −17 for Sb 5s. A shell may have gaps between its marks, so its centre is a mean and needn't be a level. Weight in a distant band can pull a mark far out, and the centre too.", "The U lowers the filled states of the shell that it acts on and raises the empty ones, so these figures depend on its size.", "The shares of the highest filled and the lowest empty state are means over any states that are degenerate with them. Those within 0.3 eV can differ, since a flatter band nearby can outweigh that state.", "The rest of the states lies in shells that aren't named, such as most elements' outer s, or in no orbital, as between the atoms. Most metals' empty p shells aren't projected on, so their neighbours' counts and shares take in part of that weight.", "These states are calculated without spin–orbit coupling, which would split Sb 5p and Se 4p.", "The remaining notes are on the crystal's structure and ground state.", "In our tests on oxides, the gap in r²SCAN with a U missed measured ones by 0.5 eV on average, and was about as often too wide as too narrow.", "r²SCAN+U can choose the wrong magnetic order, or give one to a crystal that really has none."], "values": {"filled_shells": {"Cr 3d": {"electrons_per_atom": 4.0, "centre_eV": -1.98, "lower_mark_eV": -5.5, "upper_mark_eV": -0.1}, "Sb 5s": {"electrons_per_atom": 0.7, "centre_eV": -10.02, "lower_mark_eV": -12.7, "upper_mark_eV": -6.0}, "Sb 5p": {"electrons_per_atom": 1.1, "centre_eV": -6.35, "lower_mark_eV": -8.8, "upper_mark_eV": -3.5}, "Se 4p": {"electrons_per_atom": 2.1, "centre_eV": -5.46, "lower_mark_eV": -7.6, "upper_mark_eV": -1.7}, "O 2p": {"electrons_per_atom": 4.8, "centre_eV": -3.41, "lower_mark_eV": -6.9, "upper_mark_eV": -1.3}}, "shares_within_0.3_eV_of_the_valence_band_top_percent": {"Cr 3d": 53, "O 2p": 38, "Se 4p": 4, "the rest": 4}, "shares_within_0.3_eV_of_the_conduction_band_bottom_percent": {"O 2p": 30, "Sb 5s": 28, "Se 4p": 16, "Cr 3d": 10, "the rest": 16}, "shares_of_the_highest_filled_state_percent": {"Cr 3d": 53, "O 2p": 40, "Se 4p": 3, "the rest": 4}, "shares_of_the_lowest_empty_state_percent": {"Sb 5s": 32, "O 2p": 31, "Se 4p": 16, "Cr 3d": 4, "the rest": 17}}, "structure": {"cell": {"a": 7.985, "b": 8.073, "c": 8.048, "beta": 90.57}, "sites": [["Cr", "2a", 0, 0, 0], ["Sb", "2d", 0.5, 0, 0.5], ["Se", "4e", 0.1571, 0.1714, 0.3272], ["Se", "4e", 0.3219, 0.6657, 0.337], ["O", "4e", 0.0222, 0.0351, 0.2414], ["O", "4e", 0.0334, 0.2405, 0.9696], ["O", "4e", 0.2446, 0.5363, 0.4775], ["O", "4e", 0.2582, 0.0266, 0.4622], ["O", "4e", 0.4614, 0.5301, 0.2425], ["O", "4e", 0.4745, 0.7422, 0.9642]], "relaxed_in": "r²SCAN+U (U = 1 eV on Cr)", "starting_structure": "a guess, made by putting other elements into another crystal's structure, and relaxing or resizing it with learned potentials"}, "ground_state": {"method": "r²SCAN+U", "program": "our DFT code", "energy_above_hull_meV_per_atom": 0, "magnetic_order": "antiferromagnetic"}, "run_times": {"this_property": ["Our DFT code, r²SCAN+U single point with density of states (36 atoms, 36 k-points, 7×7×7 k-mesh for the density of states, spin-polarised): 4.1 min on 16 vCPUs (AMD EPYC)."]}}